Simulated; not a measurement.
{"formula": "C15H16N2O5", "space_group": "P2_1", "property": "effective masses", "method": {"name": "r²SCAN+rVV10 without spin–orbit coupling or phonons, as the bare bands' conductivity masses, averaged over each edge's carriers at 300 K", "program": "The DFT code and BoltzTraP2 26.3.1"}, "notes": ["A carrier's mass is the harmonic mean over directions.", "The distance to the next band is the least at one k-point, among the states within 0.1 eV of the edge.", "A density-of-states mass gives the effective density of states at 300 K, and can lie under the conductivity mass where a band isn't parabolic.", "Values are capped at 50 mₑ. A heavier mass is only rough, and the interpolation's noise can make it far too light.", "Coordinates of k are in the reciprocal axes of the conventional cell.", "The remaining notes are on the crystal's structure and ground state.", "In a crystal of molecules, the gap in r²SCAN+rVV10 was typically 35 to 45% narrower than by G₀W₀ in our tests."], "caution": "Some of these results are doubtful; see the notes after them.", "structure": {"cell": {"a": 5.797, "b": 6.66, "c": 17.794, "beta": 95.37}, "sites": [["C", "2a", -0.0024, 0, 0.1625], ["C", "2a", 0.1118, 0.6051, 0.7163], ["C", "2a", 0.1067, 0.0524, 0.3176], ["C", "2a", 0.122, 0.898, 0.449], ["C", "2a", 0.1254, 0.32, 0.5666], ["C", "2a", 0.1663, 0.5783, 0.7934], ["C", "2a", 0.1631, 0.0844, 0.4009], ["C", "2a", 0.2152, 0.9455, 0.1957], ["C", "2a", 0.2618, 0.0636, 0.8584], ["C", "2a", 0.2692, 0.9712, 0.273], ["C", "2a", 0.288, 0.075, 0.7823], ["C", "2a", 0.3254, 0.4342, 0.1946], ["C", "2a", 0.3496, 0.4259, 0.1181], ["C", "2a", 0.4422, 0.9888, 0.9074], ["C", "2a", 0.4933, 0.007, 0.7555], ["H", "2a", 0.0429, 0.4834, 0.8977], ["H", "2a", 0.0548, 0.2048, 0.42], ["H", "2a", 0.1047, 0.114, 0.8807], ["H", "2a", 0.1531, 0.9378, 0.5086], ["H", "2a", 0.1501, 0.1352, 0.7434], ["H", "2a", 0.1681, 0.3824, 0.2167], ["H", "2a", 0.2381, 0.6708, 0.6822], ["H", "2a", 0.2123, 0.3686, 0.0785], ["H", "2a", 0.2593, 0.6803, 0.3808], ["H", "2a", 0.2748, 0.6176, 0.4719], ["H", "2a", 0.3356, 0.6208, 0.8195], ["H", "2a", 0.3437, 0.131, 0.4132], ["H", "2a", 0.3439, 0.888, 0.1608], ["H", "2a", 0.3814, 0.0652, 0.6522], ["H", "2a", 0.442, 0.9343, 0.2982], ["H", "2a", 0.4574, 0.7953, 0.4415], ["O", "2a", 0.1528, 0.1569, 0.6012], ["O", "2a", 0.2124, 0.9987, 0.0058], ["O", "2a", 0.2841, 0.4272, 0.5434], ["O", "2a", 0.4204, 0.444, 0.9681], ["O", "2a", 0.4777, 0.5091, 0.3191], ["N", "2a", 0.2887, 0.7363, 0.4345], ["N", "2a", 0.4093, 0.9765, 0.9868]], "relaxed_in": "r²SCAN+rVV10", "starting_structure": "a measured one from the Crystallography Open Database"}, "values": {"electron_mass_mₑ": "over 50", "electron_masses_by_direction_mₑ": {"along b": 32, "along a": "over 50", "normal to the ab plane": "over 50"}, "electron_density_of_states_mass_mₑ": 21, "effective_density_of_conduction_states_at_300_K_per_cm3": 2.5e+21, "conduction_bottom_at": "near k = (0.04, 0.23, 0.08)", "distance_to_the_next_conduction_band_eV": 0.0, "hole_mass_mₑ": 4.6, "hole_masses_by_direction_mₑ": {"along b": 2.3, "along a": 4.7, "normal to the ab plane": "over 50"}, "hole_density_of_states_mass_mₑ": 3.5, "effective_density_of_valence_states_at_300_K_per_cm3": 1.6e+20, "valence_top_at": "zone-boundary point k = (0.5, 0, −0.5)", "distance_to_the_next_valence_band_eV": 0.13}, "ground_state": {"method": "r²SCAN+rVV10", "program": "dft", "energy_above_hull_meV_per_atom": 249, "magnetic_order": "none"}, "notes_on_the_results": {"notes": ["Electrons, whose edge lies at a point near k = (0.04, 0.23, 0.08): 32.3 mₑ along b, 57 along a and 26000 normal to the ab plane, with a harmonic mean of 62. Their density-of-states mass, with all bands and valleys, is 21.2 mₑ. At the edge's own wavevector, the next band lies 0.09 eV higher. Among the states within 0.1 eV of the edge, that vertical distance falls to zero.", "Holes, whose edge lies at the zone-boundary point k = (0.5, 0, −0.5): 2.29 mₑ along b, 4.67 along a and 630 normal to the ab plane, with a harmonic mean of 4.59. Their density-of-states mass, with all bands and valleys, is 3.48 mₑ. At the edge's own wavevector, the next band lies 0.16 eV lower. Among the states within 0.1 eV of the edge, that vertical distance falls to about 0.13 eV.", "HSE06 puts the conduction bottom at zone-boundary point k = (0.5, 0, −0.5), so the electrons' masses may differ from these.", "The remaining notes are on the crystal's structure and ground state.", "Its volume ends 6% smaller than in the measured structure from which it began. The calculation leaves out thermal and zero-point expansion."], "on_the_method": {"known_error": "We have no test on crystals of molecules or on bands as narrow as its electrons' and holes', whose masses depend strongly on the functional, and whose real carriers often hop as small polarons."}}, "run_times": {"this_property": ["r²SCAN+rVV10 single point with band energies, 6 runs (76 atoms, 16 k-points): from 17 s (bands at 30 k-points) to 4.9 min (bands at 320 k-points) on 16 vCPUs, summing to 8.7 min.", "BoltzTraP2, band interpolation and Boltzmann transport (76 atoms, 6 bands, 168 irreducible k-points): 3 s on 4 vCPUs (Intel Xeon).", "Together these used 2.3 vCPU-hours."]}}